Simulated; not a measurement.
{"formula": "LiCrP2Se6", "space_group": "C2", "property": "magnetocrystalline anisotropy and orbital moments", "method": {"name": "r²SCAN with spin–orbit coupling, in the projected form, by second variation", "program": "dft", "known_error": "On insulators with first-row d³ or high-spin d⁵ ions in our tests, it missed the measured anisotropy by up to 0.35 meV per magnetic atom. On eight of those in the DFT code, second variation missed by up to 0.13 meV, which was half of that crystal's measured value, and gave the wrong sign for one with a tiny anisotropy. r²SCAN has no unique form for spins that can tilt. On 60 random magnets with small cells, in the DFT code but with older PAW data and coarser k-meshes, the spin–orbit part in its multicollinear form, which we trust less, differed from the projected form's by a median of 21%, and had the other sign for 6. In the projected form, second variation came within 10% of self-consistent runs for 56 of the 58 of those that had both."}, "notes": ["These values belong to the calculated collinear order, which may well not be the real one, and another order would have others.", "The anisotropy is for 0 K, and includes the dipolar energy. We haven't tested the orbital moments against measurements.", "An element's sites are numbered as they come in the structure.", "The remaining notes are on the crystal's structure and ground state.", "Without a U, the gap in r²SCAN+rVV10 of a compound with moments on an open d shell can be several times too narrow.", "r²SCAN+rVV10 can choose the wrong magnetic order, or give one to a crystal that really has none."], "caution": "Some of these results are doubtful; see the notes after them.", "structure": {"cell": {"a": 6.25, "b": 10.829, "c": 7.012, "beta": 106.65}, "sites": [["Li", "2a", 0, 0, 0], ["Cr", "2a", 0, 0.6658, 0], ["P", "4c", 0.0526, 0.3328, 0.1627], ["Se", "4c", 0.2306, 0.5087, 0.2487], ["Se", "4c", 0.2325, 0.669, 0.7534], ["Se", "4c", 0.2395, 0.8204, 0.2468]], "relaxed_in": "r²SCAN+rVV10", "starting_structure": "a calculated one, made by putting other elements into a structure from the Materials Project or the Crystallography Open Database and relaxing it with the learned potential PET-OMat"}, "values": {"anisotropy_constant_MJ_per_m3": 0.051, "anisotropy_energy_meV_per_magnetic_atom": 0.073, "easy_axis": "[0.30 0 1]", "hard_axis": "[1 0 0.02]", "direction_is_clear_of_the_known_error": false, "spin_magnetisation_T": 0.15, "orbital_moments_μB": {"spins along [0.30 0 1]": {"Cr": -0.008, "Se1": 0.001, "Se2": 0.001}, "spins along b": {"Cr": 0.007, "Se1": 0.003, "Se2": 0.002}}}, "ground_state": {"method": "r²SCAN+rVV10", "program": "dft", "energy_above_hull_meV_per_atom": 0, "magnetic_order": "ferromagnetic", "kind_of_order_is_decided_in_this_method": false}, "notes_on_the_results": {"notes": ["Spin–orbit coupling is added to the collinear state by second variation. In r²SCAN the spin moments within atomic spheres are Cr 2.87 μB. Without spin–orbit coupling, and on a rough k-mesh, the gap is about 1.5 eV.", "The easiest direction comes out as [0.30 0 1]. Spins along b cost 0.073 meV per magnetic atom more, and along [1 0 0.02], the hardest, 0.087. The barrier between the first two is K = 0.051 MJ/m³, to within about 0.029 from the k-points and their smearing. K is too near its error, so which direction is easier isn't settled.", "In meV per magnetic atom, the energy along b less that along [0.30 0 1] is made of +0.077 from spin–orbit coupling in second variation and −0.004 from the dipolar fields between the atoms (without a sample's shape). Half the change in each element's spin–orbit energy is Li +0.000, Cr +0.082, P −0.001, Se −0.008. That splits what two elements cause together equally between them, and would add up to the first part if second order were exact.", "Orbital moments are means over a site's atoms, projected on orthogonalised (Löwdin) atomic orbitals, in second variation, and positive where parallel to the atom's spin.", "The anisotropy field 2|K|/M would be 0.84 T and the hardness 1.65, but no field, magnetic hardness or energy product is given as a value, since K's sign isn't settled.", "The dipolar part is summed over the spin density of the run without spin–orbit coupling. It leaves out each atom's field on itself, taking an atom to be all the points that lie nearest to it. With touching spheres as the atoms, it would be −0.006 meV per magnetic atom, in place of −0.004.", "In its projected form, r²SCAN sees the spin density only along the direction that is being tested, so a tilt of the spins away from that direction has no exchange field.", "The finest k-mesh has 360 points, with a smearing of 0.05 eV. The directions are compared by their free energies at that smearing. The PAW data and the cutoff, of 528 eV, are the defaults of the DFT code.", "The remaining notes are on the crystal's structure and ground state.", "The magnetic order is undecided, since the lowest states are too close to rank with confidence.", "The gap depends on the order: in r²SCAN+rVV10 and on the same k-points, another state, with opposed spins and no net moment, has a gap that is 0.20 eV wider."]}, "run_times": {"this_property": ["r²SCAN single point (10 atoms, 45 k-points, spin-polarised): 16 s on 4 vCPUs (Intel Xeon).", "NumPy and SciPy, dipolar sum over the spin density: 6 s on 4 vCPUs (Intel Xeon).", "r²SCAN single point with force-theorem magnetic anisotropy, continued from the converged state (10 atoms, 45 k-points, 360-point k-mesh for the non-self-consistent bands, spin-polarised): 1.8 min on 4 vCPUs (Intel Xeon).", "Together these used 8.8 vCPU-minutes."]}}